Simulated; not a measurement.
{"formula": "C16H39NaO6Si3", "space_group": "R3", "property": "relaxed structure and formation energy", "method": {"name": "r²SCAN+rVV10", "program": "dft", "known_error": "On molecular and organic crystals with hydrogen in our tests, none with a Hubbard U, it put 14 formation energies 0.1 eV per atom below their measured enthalpies, and made volumes 5% too small, on average. Its competing phases and elements may have used any of our builds. Put on one zero, their energies agreed within 0.13 meV per atom in nine of ten, but about one magnetic run in fifty ended in another state."}, "notes": ["The hull is built from a list of measured and predicted phases of these elements, in the same method. Most of those were relaxed by a learned potential and then loosely by DFT, which in a few left the potential's cell as it was.", "The formation energy leaves out zero-point energy, which matters with so much hydrogen.", "The cohesive energy is relative to free atoms, and not to free molecules.", "An organic compound can lie far above the hull and still keep, since its bonds change only over high barriers.", "The groups are judged by their atoms' distances, and leave out bonds to metals.", "A label such as H1 counts that element's sites, in the structure's order.", "Our list of phases has no other structure of this formula, so none was compared.", "In a crystal of molecules, the gap in r²SCAN+rVV10 was typically 35 to 45% narrower than by G₀W₀ in our tests."], "values": {"formation_energy_eV_per_atom": -0.38, "energy_above_hull_meV_per_atom": 253, "cohesive_energy_eV_per_atom": 4.18, "band_gap_eV": 3.94, "gap_is_direct": false, "least_direct_gap_eV": 3.99, "density_g_per_cm3": 1.28, "volume_Å3_per_atom": 8.65, "magnetic_order": "none", "covalent_groups_of_non_metals_per_formula_unit": {"C16H39O6Si3": 1}, "dimensions_of_bonding": 0, "is_polar": true, "nearest_neighbours_Å": {"H–C": 1.09, "C–O": 1.41, "Si–O": 1.71, "Si–C": 1.79, "Na–O": 2.37}, "neighbours": {"Na": "6 O (3 at 2.37 and 3 at 2.43 Å)", "H1, H2, H3, H4, H5, H6, H7, H8, H9, H10, H11, H12 and H13": "1 C at 1.09 to 1.10 Å", "Si": "1 O at 1.71 Å and 3 C (1 at 1.79 and 2 at 1.89 Å) [SiOC₃ tetrahedron, angles 105 to 117°]", "C1": "3 Si at 1.79 Å", "C2 and C3": "3 H at 1.09 to 1.10 Å and 1 Si at 1.89 Å", "C4 and C5": "2 H at 1.10 Å (107 to 109° apart), 1 O at 1.41 to 1.42 Å and 1 C at 1.51 Å (O–C–C 108 to 110°)", "C6": "3 H (1 at 1.09 and 2 at 1.10 Å) and 1 O at 1.42 Å", "O1": "1 C at 1.41 Å, 1 Si at 1.71 Å (C–O–Si 124°) and 1 Na at 2.37 Å", "O2": "2 C at 1.42 Å (112° apart) and 1 Na at 2.43 Å"}, "shortest_distances_of_other_pairs_Å": {"Si–Si": 3.03, "Na–Si": 3.33}, "lowest_mixture_of_other_formulas": [{"formula": "CH4", "space_group": "I-43m", "share_of_atoms": 0.75, "formation_energy_eV_per_atom": -0.258, "structure_is_from": "the Materials Project"}, {"formula": "C", "share_of_atoms": 0.092}, {"formula": "SiO2", "space_group": "P3_221", "share_of_atoms": 0.081, "formation_energy_eV_per_atom": -3.055, "structure_is_from": "the Materials Project"}, {"formula": "Na2Si2O5", "space_group": "P2_1/c", "share_of_atoms": 0.069, "formation_energy_eV_per_atom": -2.758, "structure_is_from": "the Materials Project"}, {"formula": "SiC", "space_group": "P6_3mc", "share_of_atoms": 0.008, "formation_energy_eV_per_atom": -0.324, "structure_is_from": "the Materials Project"}], "energy_above_that_mixture_meV_per_atom": 253}, "structure": {"cell": {"a": 14.822, "c": 8.862}, "sites": [["Na", "3a", 0, 0, -0.003], ["H", "9b", 0.0001, 0.7584, 0.9989], ["H", "9b", -0.0424, 0.7323, 0.6072], ["H", "9b", 0.0412, 0.2308, 0.327], ["H", "9b", 0.0182, 0.4942, 0.7858], ["H", "9b", 0.0343, 0.2389, -0.0016], ["H", "9b", 0.0255, 0.5655, 0.5331], ["H", "9b", 0.0436, 0.4328, 0.3895], ["H", "9b", 0.0856, 0.7916, 0.5351], ["H", "9b", 0.1031, 0.009, 0.3481], ["H", "9b", 0.1145, 0.4299, 0.2331], ["H", "9b", 0.1602, 0.4295, 0.4174], ["H", "9b", 0.1533, 0.6748, 0.1112], ["H", "9b", 0.1929, 0.4551, 0.8889], ["Si", "9b", 0.0582, 0.9222, 0.677], ["C", "3a", 0, 0, 0.635], ["C", "9b", 0.0056, 0.2107, 0.68], ["C", "9b", 0.0194, 0.8034, 0.5552], ["C", "9b", 0.0632, 0.8246, 0.9393], ["C", "9b", 0.0907, 0.5265, 0.7206], ["C", "9b", 0.1516, -0.004, 0.2684], ["O", "9b", 0.0208, 0.8758, 0.8558], ["O", "9b", 0.0697, 0.1556, 0.152]], "relaxed_in": "r²SCAN+rVV10", "before_relaxation": {"source": "a measured one from the Crystallography Open Database", "space_group": "R3", "cell": {"a": 15.31, "c": 9.155}, "sites": [["Na", "3a", 0, 0, 0], ["H", "9b", 0.0104, 0.7757, 0.9938], ["H", "9b", 0.0156, 0.7564, 0.6318], ["H", "9b", 0.031, 0.2213, 0.3039], ["H", "9b", 0.0329, 0.4993, 0.7777], ["H", "9b", 0.0387, 0.2365, 0.0044], ["H", "9b", 0.0427, 0.5671, 0.5437], ["H", "9b", 0.0536, 0.4451, 0.3574], ["H", "9b", 0.0609, 0.8252, 0.4893], ["H", "9b", 0.1154, 0.0117, 0.333], ["H", "9b", 0.1366, 0.4436, 0.2528], ["H", "9b", 0.1466, 0.4392, 0.4263], ["H", "9b", 0.1727, 0.7201, 0.2033], ["H", "9b", 0.1945, 0.4619, 0.8835], ["Si", "9b", 0.0576, 0.9255, 0.6868], ["C", "3a", 0, 0, 0.6475], ["C", "9b", 0.0084, 0.2079, 0.68], ["C", "9b", 0.0151, 0.8094, 0.5725], ["C", "9b", 0.0663, 0.8344, 0.9435], ["C", "9b", 0.096, 0.526, 0.7206], ["C", "9b", 0.1553, 0.001, 0.2588], ["O", "9b", 0.0272, 0.8847, 0.862], ["O", "9b", 0.0622, 0.1528, 0.1475]]}}, "measured": ["The calculation began from the structure of COD 4121075 (Journal of the American Chemical Society, 2013, doi:10.1021/ja409330h)."], "notes_on_the_results": {"notes": ["DFT reaches this structure both by itself and after a learned potential has taken the relaxation's first steps. No distortion of lower symmetry was looked for, except any that an order of spins or orbitals brings, so the crystal may be unstable against one.", "Its volume ends 9% smaller than in the measured structure from which it began. The calculation leaves out thermal and zero-point expansion.", "The strongest bonds, judged by their lengths, form separate NaH₃₉Si₃C₁₆O₆ groups, and the shortest contact between those is H–H at 2.19 Å. Between atoms other than H it is C–C at 3.59 Å.", "The formation energy is relative to bcc Na, H₂ molecules, diamond Si, graphite and O₂ molecules.", "No moments survive from a start with parallel spins.", "The band gap is indirect, from the zone-boundary point k = (0, 1, 0.5) to Γ. The least direct gap lies at Γ. Here k is in the reciprocal axes of the conventional cell."]}, "run_times": {"relaxation_and_ground_state": ["The learned potential PET-MAD, first guess at the structure, which DFT may not use (65 atoms): 31 s on 4 vCPUs (Intel Xeon).", "r²SCAN+rVV10 single point, 2 runs (65 atoms, 3×3×3 k-mesh, spin-polarised): 15 s each on 16 vCPUs (AMD EPYC).", "r²SCAN+rVV10 relaxation, 3 runs (65 atoms): from 16 s (80 k-points, 2 steps) to 48 s (3×3×3 k-mesh, 14 steps) on 16 vCPUs, summing to 98 s.", "r²SCAN+rVV10 single point with band energies, 2 runs (65 atoms, 3×3×3 k-mesh): 21 s (bands at 44 k-points) and 33 s (bands at 48 k-points) on 16 vCPUs (AMD EPYC).", "Together these used 51 vCPU-minutes."]}}